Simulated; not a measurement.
{"formula": "Ag3ClF3", "space_group": "P-1", "property": "magnetic ground state among collinear orders", "method": {"name": "r²SCAN", "program": "dft", "known_error": "On insulators without a U in our tests, it told rightly whether a magnet has a net moment or is an antiferromagnet in 124 of 135, missed measured ordered moments by 0.4 μB on average, and gave an order to 9 of 22 that really have none. Its competing phases and elements may have used any of our builds. Put on one zero, their energies agreed within 0.13 meV per atom in nine of ten, but about one magnetic run in fifty ended in another state."}, "notes": ["The moments are spins alone, and a site's is that within a sphere whose radius is about 0.4 of its atom's shortest bond.", "A label such as Ag1 counts that element's sites, in the structure's order."], "caution": "Some of these results are doubtful; see the notes after them.", "structure": {"cell": {"a": 3.506, "b": 6.337, "c": 10.969, "alpha": 84.48, "beta": 90.39, "gamma": 79.08}, "sites": [["Ag", "2i", 0.1447, 0.1942, 0.2702], ["Ag", "2i", 0.1792, 0.2006, 0.8901], ["Ag", "2i", 0.5804, 0.3053, 0.5873], ["Cl", "2i", 0.4298, 0.5149, 0.1955], ["F", "2i", -0.0719, 0.6852, 0.5583], ["F", "2i", 0.2308, 0.0669, 0.0972], ["F", "2i", 0.1818, 1.0649, 0.6824]], "relaxed_in": "r²SCAN", "starting_structure": "a calculated one from the Alexandria database"}, "values": {"magnetic_order": "antiferromagnetic", "kind_of_order_is_decided_in_this_method": true, "net_moment_μB_per_formula_unit": 0.0, "site_moments_μB": {"Ag1": [0.38, -0.38], "Ag2": [0.1, -0.1], "Cl": [0.12, -0.12], "F1": [0.09, -0.09], "F2": [0.08, -0.08], "F3": [0.07, -0.07]}, "list_of_orders": [{"order": "the ground state's order (spins opposed in none of the Ag1–Ag1 pairs at 3.51 Å, all at 5.58 Å and none at 6.34 Å)", "energy_meV_per_magnetic_atom": -11.5}, {"order": "spins opposed in none of the Ag1–Ag1 pairs at 3.51 Å, none at 5.58 Å and all at 6.34 Å", "energy_meV_per_magnetic_atom": -8.7}, {"order": "spins opposed in half of the Ag1–Ag1 pairs at 3.51 Å, all at 5.58 Å and none at 6.34 Å", "energy_meV_per_magnetic_atom": -8.7}, {"order": "spins opposed in all of the Ag1–Ag1 pairs at 3.51 Å, none at 5.58 Å and all at 6.34 Å", "energy_meV_per_magnetic_atom": -5.6}, {"order": "parallel spins", "energy_meV_per_magnetic_atom": 0}]}, "ground_state": {"method": "r²SCAN", "program": "dft", "energy_above_hull_meV_per_atom": 16}, "notes_on_the_results": {"notes": ["By their coarse meshes of k-points, the list's energies can be several meV off.", "The crystal's relaxation moved far from the starting structure.", "Spins are parallel out to 3.51 Å, and opposed in all of the Ag1–Ag1 pairs at 5.58 Å and in all at 5.73 Å. The spins form alternating (001) layers, 5.0 to 5.9 Å apart.", "This is the lowest state found from 17 collinear starts. The list's distances and energies, per magnetic atom, are from rougher runs with fewer k-points, on the structure relaxed from parallel spins. With the full k-points, and relaxed only where that promised a gain, this state lies 11.3 meV per magnetic atom below parallel spins. Relaxing this order promised next to no gain, so its structure is the one to which the parallel start relaxed. The list leaves out further states, from −5.0 up. In the list, the state at 0 is a metal. The atoms that count as magnetic here are 1/3 of the Ag.", "Without a U, the gap in r²SCAN of a compound with moments on an open d shell can be several times too narrow."]}}